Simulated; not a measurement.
{"formula": "Sr2CaBi2Cu2O8", "space_group": "Ccc2", "property": "electric field gradients and quadrupole couplings", "method": {"name": "r²SCAN+U+rVV10 (U = 3 eV on Cu)", "program": "dft", "known_error": "In our tests on 74 crystals, none a known magnet or with a U, 83 quadrupole couplings lay typically 10% from the measured ones, but small ones can be far off, and in four salts with nearly degenerate d orbitals Fe's Mössbauer splittings were mostly 1.6 to 3 times too large."}, "notes": ["The gradients are for atoms at rest. Vzz is the tensor's principal value of largest size. A coupling is the size of eQVzz/h, for the isotope's tabulated quadrupole moment Q (Stone, IAEA, INDC(NDS)-0833, 2021, and for Bi arXiv:2503.19488). A site's number counts its element's sites in the structure's order. The gradients are calculated with harder PAW data than usual, which can change the gradients at elements other than Bi by about a tenth.", "Spin–orbit coupling is left out, which can move the gradients at and beside Bi. In our tests it moved some heavy elements' by next to nothing, and Bi's in Bi₂Se₃ by over half.", "The gradients are those of the magnetic state, whose order, uneven filling of the orbitals or slight distortion can give a site a gradient or an asymmetry that the structure's symmetry forbids. Where it makes a site's atoms differ, the largest is given. An NQR line leaves out the hyperfine field of that order, which would split it.", "The remaining notes are on the crystal's structure and ground state.", "In our tests on ten oxides and oxychlorides of divalent Cu, the gap in r²SCAN with a U missed measured ones by 0.4 eV on average, and was from 1.0 too narrow to 0.4 too wide.", "r²SCAN+U+rVV10 can choose the wrong magnetic order, or give one to a crystal that really has none.", "Where Cu is beyond divalent, the gap and the moments can be false: r²SCAN with a U gave both to LaCuO₃, whose films are paramagnetic metals (Wang et al., arXiv:2504.07369, 2025)."], "caution": "Some of these results are doubtful; see the notes after them.", "values": {"sites": {"Sr": {"Vzz_1e21_V_per_m2": -2.17, "asymmetry": 0.52, "isotope": "87Sr", "quadrupole_coupling_size_MHz": 16.0, "highest_NQR_line_MHz": 2.6}, "Ca": {"Vzz_1e21_V_per_m2": -1.32, "asymmetry": 0.09, "isotope": "43Ca", "quadrupole_coupling_size_MHz": 1.31, "highest_NQR_line_MHz": 0.28}, "Bi": {"Vzz_1e21_V_per_m2": -79.5, "asymmetry": 0.37, "Vzz_axis": "at 26° to its shortest bond (to O)", "isotope": "209Bi", "quadrupole_coupling_size_MHz": 811, "highest_NQR_line_MHz": 134}, "Cu": {"Vzz_1e21_V_per_m2": -3.77, "asymmetry": 0.09, "isotope": "63Cu", "quadrupole_coupling_size_MHz": 20.0, "highest_NQR_line_MHz": 10.0}, "O1": {"Vzz_1e21_V_per_m2": 10.3, "asymmetry": 0.47, "isotope": "17O", "quadrupole_coupling_size_MHz": 6.37, "highest_NQR_line_MHz": 1.84}, "O2": {"Vzz_1e21_V_per_m2": 10.4, "asymmetry": 0.45, "isotope": "17O", "quadrupole_coupling_size_MHz": 6.43, "highest_NQR_line_MHz": 1.86}, "O3": {"Vzz_1e21_V_per_m2": -7.95, "asymmetry": 0.9, "isotope": "17O", "quadrupole_coupling_size_MHz": 4.92, "highest_NQR_line_MHz": 1.32}, "O4": {"Vzz_1e21_V_per_m2": 7.84, "asymmetry": 0.13, "isotope": "17O", "quadrupole_coupling_size_MHz": 4.85, "highest_NQR_line_MHz": 1.45}}}, "structure": {"cell": {"a": 5.433, "b": 31.061, "c": 5.358}, "sites": [["Sr", "8d", 0.2462, 0.1451, 0], ["Ca", "4c", 0.25, 0.25, 0.0006], ["Bi", "8d", 0.231, 0.4478, 0.5326], ["Cu", "8d", 0.2496, 0.2989, 0.5004], ["O", "8d", 0.0003, 0.3013, 0.2501], ["O", "8d", 0.0005, 0.2003, 0.7509], ["O", "8d", 0.1459, 0.4444, 0.9249], ["O", "8d", 0.2214, 0.1159, 0.4958]], "relaxed_in": "r²SCAN+U+rVV10 (U = 3 eV on Cu)", "starting_structure": "a calculated one from the Alexandria database"}, "ground_state": {"method": "r²SCAN+U+rVV10", "program": "dft", "energy_above_hull_meV_per_atom": 20, "magnetic_order": "antiferromagnetic"}, "notes_on_the_results": {"notes": ["By Löwdin's projections, Bi's p orbital along the axis of Vzz holds 0.79 electrons, and the two across it 0.57 each on average. These counts move charge from anions to cations, so they compare only between sites with like neighbours, and to about 0.03 electron. In our tests such counts followed large changes of a gradient, but not always those of about 10%.", "Where the asymmetry is near 1, Vzz's sign and axis say little.", "The remaining notes are on the crystal's structure and ground state.", "The electrons with a U may settle in several states, and this is the lowest that a search found in this cell."]}, "run_times": {"this_property": ["r²SCAN+U+rVV10 single point with electric field gradients (30 atoms, 96 k-points, spin-polarised, 800 eV cutoff): 8.0 min on 16 vCPUs (AMD EPYC).", "r²SCAN+U+rVV10 single point (30 atoms, 96 k-points, spin-polarised): 3.9 min on 16 vCPUs (AMD EPYC).", "Together these used 3.2 vCPU-hours."]}}